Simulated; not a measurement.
{"formula": "ZnO2", "space_group": "Pa-3", "property": "orbital make-up of the electronic states", "method": {"name": "r²SCAN, with Löwdin's projections of the states", "program": "our DFT code", "known_error": "In our tests on 61 crystals, our DFT code and VASP agreed within 0.05 eV on a centre and 1 point on a share nine times in ten, but another choice of orbitals often changes a share by 10 to 60% of itself, and typically moves a centre by 0.1 eV, or by 0.3 for an early metal's d and 0.7 for a metal's p."}, "notes": ["Our DFT code projects the states on free atoms' orbitals, made orthogonal by Löwdin's method, and our own script averages over energy, so counts and shares are approximate.", "A shell's centre is the mean energy of the middle 80% of its filled states, over all its element's atoms, and its marks are the means around their 10% and 90% points. Its count includes its share of the bonds, so a formally empty shell has one too.", "What a shell has below the lowest energy that is counted, as in the 2s bands of N, O and F, is left out, so its count can be short.", "In our tests against measurement (in arXiv:1505.05245 and arXiv:2007.11150), r²SCAN put the d states of Zn and Cd 1.6 to 3.2 eV too high.", "Energies are from the valence-band top, and states are counted down to −12 eV, or −17 for Zn 3d. A shell may have gaps between its marks, so its centre is a mean and needn't be a level. Weight in a distant band can pull a mark far out, and the centre too.", "The shares of the highest filled and the lowest empty state are means over any states that are degenerate with them. Those within 0.3 eV can differ, since a flatter band nearby can outweigh that state.", "The remaining notes are on the crystal's structure and ground state.", "The gap in r²SCAN is typically 20 to 30% too narrow, by our tests."], "caution": "Some of these results are doubtful; see the notes after them.", "values": {"filled_shells": {"Zn 3d": {"electrons_per_atom": 9.9, "centre_eV": -5.28, "lower_mark_eV": -6.8, "upper_mark_eV": -3.6}, "O 2p": {"electrons_per_atom": 4.6, "centre_eV": -4.6, "lower_mark_eV": -7.9, "upper_mark_eV": -1.0}}, "shares_within_0.3_eV_of_the_valence_band_top_percent": {"O 2p": 84, "Zn 3d": 15, "the rest": 1}, "shares_within_0.3_eV_of_the_conduction_band_bottom_percent": {"O 2p": 54, "Zn 3d": 1, "the rest": 46}, "shares_of_the_highest_filled_state_percent": {"O 2p": 84, "Zn 3d": 15, "the rest": 1}, "shares_of_the_lowest_empty_state_percent": {"O 2p": 50, "Zn 3d": 1, "the rest": 49}}, "structure": {"cell": {"a": 4.873}, "sites": [["Zn", "4a", 0, 0, 0], ["O", "8c", 0.4122, 0.4122, 0.4122]], "relaxed_in": "r²SCAN", "starting_structure": "a calculated one from the Materials Project"}, "ground_state": {"method": "r²SCAN", "program": "our DFT code", "energy_above_hull_meV_per_atom": 213, "magnetic_order": "none"}, "notes_on_the_results": {"notes": ["The rest of the states lies in shells that aren't named, such as most elements' outer s, or in no orbital, as between the atoms. At the conduction-band bottom it is so large that the named shells are a poor description. Most metals' empty p shells aren't projected on, so their neighbours' counts and shares take in part of that weight.", "The remaining notes are on the crystal's structure and ground state.", "Learned potentials relaxed some other structures of this formula and put them higher, and DFT didn't calculate them, so one may still be lower."]}, "run_times": {"this_property": ["Our DFT code, r²SCAN single point with density of states (12 atoms, 5×5×5 k-mesh, 12×12×12 k-mesh for the density of states): 3 s on 16 vCPUs (AMD EPYC)."]}}